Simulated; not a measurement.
{"formula": "Ba2ScHfS6", "space_group": "Fm-3m", "property": "orbital make-up of the electronic states", "method": {"name": "r²SCAN+rVV10, with Löwdin's projections of the states", "program": "our DFT code", "known_error": "In our tests on 61 crystals, our DFT code and VASP agreed within 0.05 eV on a centre and 1 point on a share nine times in ten, but another choice of orbitals often changes a share by 10 to 60% of itself, and typically moves a centre by 0.1 eV, or by 0.3 for an early metal's d and 0.7 for a metal's p."}, "notes": ["Our DFT code projects the states on free atoms' orbitals, made orthogonal by Löwdin's method, and our own script averages over energy, so counts and shares are approximate.", "A shell's centre is the mean energy of the middle 80% of its filled states, over all its element's atoms, and its marks are the means around their 10% and 90% points. Its count includes its share of the bonds, so a formally empty shell has one too.", "Energies are from the Fermi level, and states are counted down to −17 eV. A shell may have gaps between its marks, so its centre is a mean and needn't be a level. Weight in a distant band can pull a mark far out, and the centre too.", "Densities of states are of both spins, and are converged to about 5%, except beside narrow peaks and in dips. Those at the Fermi level are averaged over about 0.1 eV, so beside a steep edge they take in its tail.", "The rest of the states lies in shells that aren't named, such as most elements' outer s, or in no orbital, as between the atoms. Most metals' empty p shells aren't projected on, so their neighbours' counts and shares take in part of that weight.", "The empty d shell of Ba is projected on for the shares, and not for the counts.", "The d shells of Ba and Sc are wide enough to take in part of the neighbours' states, so their weight in the filled states and at the Fermi level can be too high.", "These states are calculated without spin–orbit coupling, which would split Ba 5p and Hf 5d."], "caution": "The crystal's structure or ground state is in some doubt; see the notes after the results.", "structure": {"cell": {"a": 9.958}, "sites": [["Ba", "8c", 0.25, 0.25, 0.25], ["Sc", "4a", 0, 0, 0], ["Hf", "4b", 0.5, 0.5, 0.5], ["S", "24e", 0.2507, 0, 0]], "relaxed_in": "r²SCAN+rVV10", "starting_structure": "a calculated one from the Alexandria database"}, "values": {"filled_shells": {"Ba 5p": {"electrons_per_atom": 6.0, "centre_eV": -12.49, "lower_mark_eV": -13.0, "upper_mark_eV": -11.7}, "Sc 3d": {"electrons_per_atom": 1.8, "centre_eV": null, "lower_mark_eV": null, "upper_mark_eV": -1.0}, "Hf 5d": {"electrons_per_atom": 2.8, "centre_eV": null, "lower_mark_eV": null, "upper_mark_eV": -1.7}, "S 3p": {"electrons_per_atom": 4.9, "centre_eV": -2.01, "lower_mark_eV": -3.6, "upper_mark_eV": -0.5}}, "states_at_the_fermi_level_per_eV_per_atom": 0.39, "mean_states_per_eV_per_atom_in_ranges_from_the_fermi_level": {"−1.5 to 0 eV": 0.82, "−0.3 to 0 eV": 0.55, "0 to 0.3 eV": 0.33, "0 to 1.5 eV": 0.067}, "shares_at_the_fermi_level_percent": {"S 3p": 95, "Ba 5d": 3, "the rest": 1}, "states_at_the_fermi_level_per_eV_per_atom_of_its_element": {"Ba 5d": 0.068, "Sc 3d": 0.009, "Hf 5d": 0.009, "S 3p": 0.62}}, "ground_state": {"method": "r²SCAN+rVV10", "program": "our DFT code", "energy_above_hull_meV_per_atom": 87, "magnetic_order": "none", "kind_of_order_is_decided_in_this_method": false}, "notes_on_the_results": {"notes": ["Part of Sc 3d lies far down, among the s bands, which pull its lower mark down to −9.8 eV, and can pull its centre too, which comes out at −3.03 eV, so neither is given as a value.", "Part of Hf 5d lies far down, among the s bands, which pull its lower mark down to −11.7 eV, and can pull its centre too, which comes out at −3.91 eV, so neither is given as a value.", "Within 1.5 eV of the Fermi level the density of states, per eV and atom and averaged over about 0.1 eV, is highest (1.31) at −0.55 eV. It stays above half of that from −1.23 to −0.23 eV. Within 1.5 eV of the Fermi level it is lowest (0.000) at +1.05 eV.", "The remaining notes are on the crystal's structure and ground state.", "The magnetic order is undecided, since the lowest states are too close to rank with confidence."]}, "run_times": {"this_property": ["Our DFT code, r²SCAN+rVV10 single point with density of states, 2 runs (10 atoms, 6×6×6 k-mesh, 12×12×12 k-mesh for the density of states): 9 to 16 s each on 16 vCPUs.", "Of these, the runs added for the analysis of the shells (methods run: r²SCAN+rVV10) used 2.4 vCPU-minutes.", "Of these, the runs added for the analysis of the Fermi level (methods run: r²SCAN+rVV10) used 4.3 vCPU-minutes.", "A calculation may also rest on runs that weren't added for it."]}}